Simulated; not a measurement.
{"formula": "KHg2Cl5", "space_group": "Cmcm", "property": "electric field gradients and quadrupole couplings", "method": {"name": "r²SCAN+rVV10", "program": "dft", "known_error": "These runs use's own PAW data, which differ from the ground state's."}, "notes": ["The gradients are for atoms at rest. Vzz is the tensor's principal value of largest size. A coupling is the size of eQVzz/h, for the isotope's tabulated quadrupole moment Q (Stone, IAEA, INDC(NDS)-0833, 2021). A site's number counts its element's sites in the structure's order.", "Spin–orbit coupling is left out, which can move the gradients at and beside Hg. In our tests it moved some heavy elements' by next to nothing, and Bi's in Bi₂Se₃ by over half.", "We haven't compared a gradient at Hg with measurement, so the known error doesn't cover it.", "The remaining notes are on the crystal's structure and ground state.", "The gap of a halide in r²SCAN+rVV10 is typically 25 to 35% too narrow, by our tests."], "caution": "Some of these results are doubtful; see the notes after them.", "structure": {"cell": {"a": 4.416, "b": 15.077, "c": 14.903}, "sites": [["K", "4c", 0, 0.2073, 0.25], ["Hg", "8f", 0, 0.102, 0.5766], ["Cl", "4c", 0, 0.8465, 0.25], ["Cl", "8f", 0, 0.0623, 0.1033], ["Cl", "8f", 0, 0.3131, 0.0589]], "relaxed_in": "r²SCAN+rVV10", "starting_structure": "a calculated one from the Alexandria database"}, "values": {"sites": {"K": {"Vzz_1e21_V_per_m2": 1.48, "asymmetry": 0.83, "isotope": "39K", "quadrupole_coupling_size_MHz": 2.16, "highest_NQR_line_MHz": 1.2}, "Hg": {"Vzz_1e21_V_per_m2": 6.72, "asymmetry": 0.72, "Vzz_axis": "along c (towards a neighbouring Cl)", "isotope": "201Hg", "quadrupole_coupling_size_MHz": 62.9, "highest_NQR_line_MHz": 34.1}, "Cl1": {"Vzz_1e21_V_per_m2": 12.5, "asymmetry": 0.38, "isotope": "35Cl", "quadrupole_coupling_size_MHz": 24.7, "highest_NQR_line_MHz": 12.7}, "Cl2": {"Vzz_1e21_V_per_m2": -11.6, "asymmetry": 0.96, "isotope": "35Cl", "quadrupole_coupling_size_MHz": 22.9, "highest_NQR_line_MHz": 13.1}, "Cl3": {"Vzz_1e21_V_per_m2": 13.5, "asymmetry": 0.88, "isotope": "35Cl", "quadrupole_coupling_size_MHz": 26.7, "highest_NQR_line_MHz": 15.0}}}, "ground_state": {"method": "r²SCAN+rVV10", "program": "dft", "energy_above_hull_meV_per_atom": 94, "magnetic_order": "none"}, "notes_on_the_results": {"notes": ["Where the asymmetry is near 1, Vzz's sign and axis say little."]}, "run_times": {"this_property": ["r²SCAN+rVV10 single point with electric field gradients (16 atoms, 80 k-points): 41 s on 4 vCPUs (Intel Xeon)."]}}